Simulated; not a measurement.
{"formula": "C17H15NO4S", "space_group": "P-1", "property": "relaxed structure and formation energy", "method": {"name": "r²SCAN+rVV10", "program": "dft", "known_error": "On molecular and organic crystals with hydrogen in our tests, none with a Hubbard U, it put 14 formation energies 0.1 eV per atom below their measured enthalpies, and made volumes 5% too small, on average. Its competing phases and elements may have used any of our builds. Put on one zero, their energies agreed within 0.13 meV per atom in nine of ten, but about one magnetic run in fifty ended in another state."}, "notes": ["The hull is built from a list of measured and predicted phases of these elements, in the same method. Most of those were relaxed by a learned potential and then loosely by DFT, which in a few left the potential's cell as it was.", "The formation energy leaves out zero-point energy, which matters with so much hydrogen.", "The cohesive energy is relative to free atoms, and not to free molecules.", "An organic compound can lie far above the hull and still keep, since its bonds change only over high barriers.", "The groups are judged by their atoms' distances, and leave out bonds to metals.", "A label such as C1 counts that element's sites, in the structure's order.", "The formation energy is relative to graphite, H₂ molecules, O₂ molecules, N₂ molecules and orthorhombic S₈.", "Our list of phases has no other structure of this formula, so none was compared.", "In a crystal of molecules, the gap in r²SCAN+rVV10 was typically 35 to 45% narrower than by G₀W₀ in our tests."], "structure": {"cell": {"a": 5.734, "b": 8.008, "c": 15.81, "alpha": 101.75, "beta": 89.88, "gamma": 99.86}, "sites": [["C", "2i", 0.0313, 0.1521, 0.4354], ["C", "2i", 0.0371, 0.2811, 0.518], ["C", "2i", 0.0395, 0.3948, 0.8993], ["C", "2i", 0.0632, 0.5339, 0.6698], ["C", "2i", 0.0987, 0.1171, 0.9248], ["C", "2i", 0.1129, 0.9577, 0.1201], ["C", "2i", 0.1513, 0.5727, 0.3587], ["C", "2i", 0.1648, 0.6988, 0.4341], ["C", "2i", 0.1736, 0.2944, 0.9346], ["C", "2i", 0.1703, 0.6825, 0.146], ["C", "2i", 0.185, 0.0567, 0.6918], ["C", "2i", 0.2066, 0.942, 0.6041], ["C", "2i", 0.2521, 0.3886, 0.5475], ["C", "2i", 0.2521, 0.8615, 0.157], ["C", "2i", 0.2657, 0.5144, 0.6227], ["C", "2i", 0.4225, 0.1469, 0.7357], ["C", "2i", 0.4636, 0.9494, 0.209], ["H", "2i", 0.0727, 0.6336, 0.7282], ["H", "2i", 0.0994, 0.5331, 0.9075], ["H", "2i", 0.0809, 0.1552, 0.6843], ["H", "2i", 0.0854, 0.9784, 0.7331], ["H", "2i", 0.2024, 0.0364, 0.9503], ["H", "2i", 0.2728, 0.6031, 0.1728], ["H", "2i", 0.308, 0.5553, 0.322], ["H", "2i", 0.2919, 0.0191, 0.5588], ["H", "2i", 0.3326, 0.7818, 0.4558], ["H", "2i", 0.3216, 0.8478, 0.6079], ["H", "2i", 0.3388, 0.3537, 0.97], ["H", "2i", 0.4061, 0.3726, 0.509], ["H", "2i", 0.4044, 0.2724, 0.7756], ["H", "2i", 0.432, 0.5996, 0.6442], ["H", "2i", 0.4468, 0.823, 0.3122], ["O", "2i", 0.174, 0.1361, 0.1334], ["O", "2i", 0.2154, 0.1243, 0.4004], ["O", "2i", 0.4579, 0.3915, 0.192], ["O", "2i", 0.4374, 0.8129, 0.9344], ["N", "2i", 0.4438, 0.8893, 0.7887], ["S", "2i", 0.4542, 0.2169, 0.1477]], "relaxed_in": "r²SCAN+rVV10", "before_relaxation": {"source": "a measured one from the Crystallography Open Database", "space_group": "P-1", "cell": {"a": 5.846, "b": 8.132, "c": 16.63, "alpha": 102.41, "beta": 91.56, "gamma": 99.46}, "sites": [["C", "2i", 0.0248, 0.1542, 0.4317], ["C", "2i", 0.035, 0.2755, 0.5131], ["C", "2i", 0.0359, 0.3835, 0.8985], ["C", "2i", 0.0683, 0.5099, 0.6634], ["C", "2i", 0.0967, 0.113, 0.9223], ["C", "2i", 0.1084, 0.9611, 0.1233], ["C", "2i", 0.1401, 0.5907, 0.3665], ["C", "2i", 0.1584, 0.7078, 0.441], ["C", "2i", 0.1679, 0.2866, 0.933], ["C", "2i", 0.1682, 0.693, 0.1473], ["C", "2i", 0.1917, 0.0464, 0.6936], ["C", "2i", 0.2079, 0.936, 0.6097], ["C", "2i", 0.245, 0.3793, 0.5444], ["C", "2i", 0.2464, 0.8692, 0.1595], ["C", "2i", 0.2616, 0.4951, 0.6187], ["C", "2i", 0.4249, 0.1363, 0.7371], ["C", "2i", 0.4565, 0.9582, 0.2106], ["H", "2i", 0.0796, 0.5883, 0.7137], ["H", "2i", 0.0852, 0.5008, 0.9064], ["H", "2i", 0.0983, 0.132, 0.6881], ["H", "2i", 0.1117, 0.9759, 0.728], ["H", "2i", 0.185, 0.0474, 0.9453], ["H", "2i", 0.255, 0.6268, 0.1705], ["H", "2i", 0.2708, 0.5802, 0.3365], ["H", "2i", 0.2851, 0.0066, 0.5749], ["H", "2i", 0.3011, 0.7761, 0.4606], ["H", "2i", 0.303, 0.8512, 0.615], ["H", "2i", 0.3059, 0.3393, 0.9637], ["H", "2i", 0.3764, 0.3704, 0.5146], ["H", "2i", 0.403, 0.244, 0.7718], ["H", "2i", 0.4037, 0.5635, 0.6389], ["H", "2i", 0.4709, 0.837, 0.3045], ["O", "2i", 0.1682, 0.1393, 0.1378], ["O", "2i", 0.2039, 0.1293, 0.3988], ["O", "2i", 0.4402, 0.3899, 0.1966], ["O", "2i", 0.4589, 0.8083, 0.9231], ["N", "2i", 0.4541, 0.8839, 0.7866], ["S", "2i", 0.437, 0.2201, 0.1533]]}}, "values": {"formation_energy_eV_per_atom": -0.19, "energy_above_hull_meV_per_atom": 228, "cohesive_energy_eV_per_atom": 5.07, "band_gap_eV": 2.85, "gap_is_direct": false, "least_direct_gap_eV": 2.88, "density_g_per_cm3": 1.56, "volume_Å3_per_atom": 9.21, "magnetic_order": "none", "covalent_groups_of_non_metals_per_formula_unit": {"C17H15NO4S": 1}, "dimensions_of_bonding": 0, "is_polar": false, "nearest_neighbours_Å": {"C–H": 1.08, "C–O": 1.22, "C–N": 1.3, "C–C": 1.38, "O–S": 1.43}, "neighbours": {"C1": "1 O at 1.22 Å and 2 C at 1.49 and 1.51 Å", "C2 and C14": "3 C at 1.40 to 1.49 Å", "C3, C4, C5, C7, C8, C9, C10, C13 and C15": "1 H at 1.08 Å and 2 C at 1.38 to 1.41 Å (C–C–C 119 to 121°)", "C6": "1 O at 1.38 Å and 2 C at 1.38 and 1.40 Å", "C11, C12 and C16": "2 H at 1.09 to 1.10 Å (105 to 107° apart) and 2 C at 1.50 to 1.52 Å (C–C–C 112 to 117°)", "C17": "1 N at 1.30 Å and 2 C at 1.46 and 1.50 Å", "H1, H2, H3, H4, H5, H6, H7, H8, H9, H10, H11, H12, H13, H14 and H15": "1 C at 1.08 to 1.10 Å", "O1": "1 C at 1.38 Å and 1 S at 1.62 Å (C–O–S 117°)", "O2": "1 C at 1.22 Å", "O3 and O4": "1 S at 1.43 Å", "N": "1 C at 1.30 Å and 1 S at 1.61 Å (C–N–S 120°)", "S": "3 O (2 at 1.43 and 1 at 1.62 Å, the nearest two 118° apart) and 1 N at 1.61 Å"}, "lowest_mixture_of_other_formulas": [{"formula": "C", "share_of_atoms": 0.428}, {"formula": "H2O", "space_group": "R-3", "share_of_atoms": 0.316, "formation_energy_eV_per_atom": -1.067, "structure_is_from": "the Materials Project"}, {"formula": "(NH4)2S", "space_group": "Fm-3m", "share_of_atoms": 0.109, "formation_energy_eV_per_atom": -0.377, "structure_is_from": "OQMD"}, {"formula": "CH4", "space_group": "I-43m", "share_of_atoms": 0.099, "formation_energy_eV_per_atom": -0.258, "structure_is_from": "the Materials Project"}, {"formula": "(NH4)2S5", "space_group": "P2_1/c", "share_of_atoms": 0.049, "formation_energy_eV_per_atom": -0.3, "structure_is_from": "the Materials Project"}], "energy_above_that_mixture_meV_per_atom": 228}, "measured": ["Measured at 298 K: a = 5.846 Å, b = 8.132 Å, c = 16.630 Å, α = 102.41°, β = 91.56° and γ = 99.46° (Wang et al., Chemical communications (Cambridge, England), 2021; COD 7127770). The relaxed volume is 7.9% smaller. In the measured cell, the relaxed fractional coordinates put every atom but H within 0.23 Å of its measured place, and every H within 0.41 Å. A measured place of H is often rough, above all where it was found with X-rays, which hardly see H and put it too near the atom that it is bonded to."], "notes_on_the_results": {"notes": ["DFT reaches this structure both by itself and after a learned potential has taken the relaxation's first steps. No distortion of lower symmetry was looked for, except any that an order of spins or orbitals brings, so the crystal may be unstable against one.", "Its volume ends 8% smaller than in the measured structure from which it began. The calculation leaves out thermal and zero-point expansion.", "The strongest bonds, judged by their lengths, form separate C₁₇H₁₅O₄NS groups, and the shortest contact between those is H–H at 2.19 Å. Between atoms other than H it is C–O at 3.22 Å.", "No moments survive from a start with parallel spins.", "The band gap is indirect, from the zone-boundary point k = (0, 0.5, −0.5) to the zone-boundary point k = (0.5, −0.5, 0.5). The least direct gap lies at the zone-boundary point k = (0, 0.5, 0). Here k is in the reciprocal axes of the conventional cell."]}, "run_times": {"relaxation_and_ground_state": ["The learned potential PET-MAD, first guess at the structure, which DFT may not use (76 atoms): 28 s on 4 vCPUs (Intel Xeon).", "r²SCAN+rVV10 single point, 2 runs (76 atoms, 18 k-points, spin-polarised): 13 to 15 s each on 16 vCPUs (AMD EPYC).", "r²SCAN+rVV10 relaxation, 5 runs (76 atoms): from 8 s (18 k-points, 2 steps) to 48 s (18 k-points, 16 steps) on 16 vCPUs (AMD EPYC), summing to 2.3 min.", "r²SCAN+rVV10 single point with band energies, 2 runs (76 atoms, 18 k-points): 23 s (bands at 52 k-points) and 31 s (bands at 70 k-points) on 16 vCPUs (AMD EPYC).", "Together these used 61 vCPU-minutes."]}}